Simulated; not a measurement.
{"formula": "Zr3Fe8In", "space_group": "R3m", "property": "orbital make-up of the electronic states", "method": {"name": "r²SCAN, with Löwdin's projections of the states", "program": "our DFT code", "known_error": "In our tests on 61 crystals, our DFT code and VASP agreed within 0.05 eV on a centre and 1 point on a share nine times in ten, but another choice of orbitals often changes a share by 10 to 60% of itself, and typically moves a centre by 0.1 eV, or by 0.3 for an early metal's d and 0.7 for a metal's p."}, "notes": ["Our DFT code projects the states on free atoms' orbitals, made orthogonal by Löwdin's method, and our own script averages over energy, so counts and shares are approximate.", "A shell's centre is the mean energy of the middle 80% of its filled states, over all its element's atoms, and its marks are the means around their 10% and 90% points. Its count includes its share of the bonds, so a formally empty shell has one too.", "Energies are from the Fermi level, and states are counted down to −12 eV, or −17 for Zr 4d, In 5s and In 5p. A shell may have gaps between its marks, so its centre is a mean and needn't be a level. Weight in a distant band can pull a mark far out, and the centre too.", "Densities of states are of both spins, and are converged to about 5%, except beside narrow peaks and in dips. Those at the Fermi level are averaged over about 0.1 eV, so beside a steep edge they take in its tail.", "The rest of the states lies in shells that aren't named, such as most elements' outer s, or in no orbital, as between the atoms. Most metals' empty p shells aren't projected on, so their neighbours' counts and shares take in part of that weight.", "These states are calculated without spin–orbit coupling, which would split In 5p.", "The remaining notes are on the crystal's structure and ground state.", "r²SCAN puts the magnetic metals Cr, Fe and Co too low in energy beside many of their compounds, so one that has been made can seem unstable, most of all where that element is among its competing phases.", "r²SCAN can give a metal moments that are too large, or that the real one lacks, and can choose the wrong order."], "structure": {"cell": {"a": 5.002, "c": 24.546}, "sites": [["Zr", "3a", 0, 0, 0], ["Zr", "3a", 0, 0, 0.1265], ["Zr", "3a", 0, 0, 0.5037], ["Fe", "3a", 0, 0, 0.314], ["Fe", "3a", 0, 0, 0.8136], ["Fe", "9b", 0.1659, 0.8341, 0.3976], ["Fe", "9b", 0.1675, 0.8325, 0.8966], ["In", "3a", 0, 0, 0.6274]], "relaxed_in": "r²SCAN", "starting_structure": "a calculated one from the Alexandria database"}, "values": {"filled_shells": {"Zr 4d": {"electrons_per_atom": 3.2, "centre_eV": -2.23, "lower_mark_eV": -4.5, "upper_mark_eV": -0.6}, "Fe 3d": {"electrons_per_atom": 6.8, "centre_eV": -2.39, "lower_mark_eV": -4.1, "upper_mark_eV": -0.8}, "In 5s": {"electrons_per_atom": 1.2, "centre_eV": -6.51, "lower_mark_eV": -8.2, "upper_mark_eV": -2.2}, "In 5p": {"electrons_per_atom": 2.7, "centre_eV": -3.25, "lower_mark_eV": -5.7, "upper_mark_eV": -0.7}}, "states_at_the_fermi_level_per_eV_per_atom": 0.65, "mean_states_per_eV_per_atom_in_ranges_from_the_fermi_level": {"−1.5 to 0 eV": 1.22, "−0.3 to 0 eV": 0.8, "0 to 0.3 eV": 0.52, "0 to 1.5 eV": 0.78}, "shares_at_the_fermi_level_percent": {"Fe 3d": 55, "Zr 4d": 22, "In 5p": 6, "the rest": 17}, "states_at_the_fermi_level_per_eV_per_atom_of_its_element": {"Zr 4d": 0.57, "Fe 3d": 0.54, "In 5s": 0.038, "In 5p": 0.43}}, "ground_state": {"method": "r²SCAN", "program": "our DFT code", "energy_above_hull_meV_per_atom": 17, "magnetic_order": "ferrimagnetic"}, "notes_on_the_results": {"notes": ["Within 1.5 eV of the Fermi level the density of states, per eV and atom and averaged over about 0.1 eV, is highest (1.84) at −1.20 eV. Within 1.5 eV of the Fermi level it is lowest (0.47) at +0.55 eV."]}, "run_times": {"this_property": ["Our DFT code, r²SCAN single point with density of states (12 atoms, 8×8×8 k-mesh, 16×16×16 k-mesh for the density of states, spin-polarised): 2.9 min on 16 vCPUs (AMD EPYC)."]}}